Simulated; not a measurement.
{"step": "Si–F + H₂O → Si–OH + HF", "site": "a dangling bond on Si, backed by two O and one Si", "place": "1.4 Å into the amorphous SiO₂ from interface 1, Si(110) under SiO₂", "stack": "SiO₂ on Si(110)", "series": ["water at one passivated site (at H123, a dangling bond on Si, backed by two O and one Si) in a stack of SiO₂ on Si(110), by the passivant", "X–F + H₂O → X–OH + HF (X is the site's own atom), at the dangling bond that H123 leaves in a stack of SiO₂ on Si(110), and in stacks of the same bonding, by the channel's share of Ge"], "model": "The clean cell has 231 atoms and is 10.9 × 11.5 Å in the plane. It repeats 19 Å of Si and 12 Å of amorphous SiO₂, with no vacuum. In the plane the Si has r²SCAN's lattice constant (a = 5.444 Å). The film is one small, fully bonded network of about 2.3 g/cm³, which stands in for the glass. The channel's atoms with one, two and three bonds to O number 10, 1 and 0 at interface 1, and 10, 0 and 0 at interface 2. The cell is one of 48 networks that were annealed by switching bonds under a model of springs, with six H atoms on chosen sorts of site. The learned potential PET-MAD relaxed the lowest, and r²SCAN chose among eight for a low energy, a clean gap, a small field in the channel and a usual density. The cell was aged until 47 anneals and pushes with PET-MAD proposed nothing that r²SCAN put 0.01 eV lower. r²SCAN then relaxed its atoms and its period. A real interface has many local structures, and this is only one.", "method": "Plane-wave PAW DFT in our DFT code, with waves that fade out about a cutoff of 510 eV and end at 561, the one k-point (¼, ¼, ¼) and 0.01 eV of Gaussian smearing. A model of springs sketched routes for this step, with its possible partners and the sides from which they meet. A learned potential followed those, and proposed 4 routes. The meta-GGA r²SCAN took a single point at each one's top, and relaxed the ends of each, with all atoms free in a fixed lattice. It ran a climbing-image nudged elastic band of five inner images on 3 of them, and the one with about the lowest top is given, with a preference for the named bonds and for low ends. That path dipped under an end, so it was run again from the dip. The screened hybrid HSE06 then relaxed that route's ends and band again. The values in the double range-separated hybrid HISS are single points on HSE06's structures. The values in r²SCAN+rVV10 and the GGA RPBE are single points on r²SCAN's structures. The periodic images of each stage's fitted dipole are removed by this study's own model of layered dielectrics. Every functional's start, top and end were solved with a search for lower electronic states. This is one step at one site of one model, and another mechanism can be lower. The energies have no vibrations, tunnelling or temperature.", "known_errors": "Against 10 measured activation energies of H₂'s reaction with dangling bonds and of the H's loss, with zero-point terms, HSE06 was 0.35 eV off on average (16% of their size). That missed our marks, but beat predicting no change between like cases. The others' mean misses were: HISS 0.36 eV (17%), r²SCAN 0.39 eV (18%). At the Si and Ge of a channel, its barriers counted from H₂ in the gas were on average 0.33 eV too low (21%), and its energies to free an H atom 0.48 eV too high (18%). Some of the measured barriers count from H₂ dissolved in the oxide, which could move that first error by 0.1 eV (6%) either way. Those are all in Si, SiGe, SiC or SiO₂, and no other material's, passivant's or step's energy was checked. In 162 cases drawn at random, a wider search from another seed found a top over 0.1 eV lower in r²SCAN for 11, by up to 1.05 eV (65% of its barrier). In 124 cases, VASP's r²SCAN barrier on the same structures differed by 0.01 eV on average (0.9%). A site alone was relaxed once from the clean stack's structure, with no search for lower forms. ", "notes": ["In r²SCAN another route's end, with the products placed otherwise, lies 0.07 eV under this one's, so the barrier from there is that much higher."], "conventions": "The reaction energy is the end's less the start's. Each is this route's own local minimum, with the reactants or the products side by side, and their lowest form can lie well under it. Atoms keep their numbers in the clean stack, but for added ones and the site's own H, which follow those, and z runs across the layers. Each near atom is given in one periodic image, so a bond may cross the cell's edge. An IAO charge is an atom's charge in our DFT code's intrinsic atomic orbitals.", "bonds_in_HSE06": {"broken": ["Si122–F232", "O233–H235"], "formed": ["Si122–O233", "F232–H235"]}, "barrier_eV": {"HSE06": 1.85, "HISS": 1.96, "r²SCAN": 1.81, "r²SCAN+rVV10": 1.79, "RPBE": 1.77}, "reverse_barrier_eV": {"HSE06": 0.75, "HISS": 0.89, "r²SCAN": 0.73, "r²SCAN+rVV10": 0.72, "RPBE": 0.45}, "reaction_energy_eV": {"HSE06": 1.1, "HISS": 1.07, "r²SCAN": 1.08, "r²SCAN+rVV10": 1.07, "RPBE": 1.32}, "eV over the neutral passivated site alone and H₂O in the gas": {"start": {"HSE06": -0.22, "HISS": -0.29, "r²SCAN": -0.42, "r²SCAN+rVV10": -0.61, "RPBE": 0.21}, "top": {"HSE06": 1.63, "HISS": 1.68, "r²SCAN": 1.39, "r²SCAN+rVV10": 1.18, "RPBE": 1.98}, "end": {"HSE06": 0.87, "HISS": 0.79, "r²SCAN": 0.67, "r²SCAN+rVV10": 0.46, "RPBE": 1.53}}, "agreement_of_the_functionals": {"spread_of_the_barrier": "0.19 eV, or 10% of HSE06's barrier", "all_give_the_reaction_energy_one_sign": true}, "paths": {"HSE06": {"distance_along_it_angstrom": [0.0, 1.99, 3.43, 5.35, 7.27, 9.33, 11.96], "uncorrected_energy_eV": [0.0, 0.19, 0.14, 0.3, 0.49, 1.86, 1.1], "lengths_angstrom": {"Si122–F232": [1.59, 1.59, 1.59, 1.59, 1.61, 2.15, 3.23], "Si122–O233": [3.07, 3.36, 3.03, 2.64, 2.07, 1.76, 1.66], "F232–H235": [2.57, 2.28, 3.34, 3.08, 2.27, 1.2, 0.97], "O233–H235": [0.96, 0.96, 0.96, 0.96, 0.97, 1.13, 1.46]}}, "r²SCAN": {"distance_along_it_angstrom": [0.0, 2.21, 3.69, 6.46, 8.82, 10.67, 12.42], "uncorrected_energy_eV": [0.0, 0.17, 0.17, 0.45, 1.82, 1.11, 1.09], "lengths_angstrom": {"Si122–F232": [1.59, 1.59, 1.59, 1.61, 2.17, 3.14, 3.3], "Si122–O233": [3.01, 3.27, 2.93, 2.13, 1.76, 1.66, 1.67], "F232–H235": [2.57, 2.48, 3.33, 2.35, 1.22, 0.97, 0.98], "O233–H235": [0.97, 0.96, 0.96, 0.97, 1.12, 1.44, 1.48]}}}, "hydrogen's_vibrations_in_r²SCAN": {"moving_atoms_with_all_others_held": ["H235"], "harmonic_modes_per_cm": {"start": [548, 1194, 3606], "top": [377, 1087, 1985], "end": [851, 1090, 2823]}, "note": "The top's unstable mode needs atoms that are held here, so it isn't among these, and the top's zero-point term keeps a mode too many.", "zero_point_energy_to_add_eV": {"barrier": {"H": -0.118, "D": -0.083}, "reverse_barrier": {"H": -0.082, "D": -0.058}, "reaction_energy": {"H": -0.036, "D": -0.026}}}, "rates": {"about": "Estimates as (kT/h) exp(−barrier/kT), with any zero-point term above, and with no entropy or tunnelling. They are for atoms that already lie as at that end, so the supply of a reactant isn't in them. A barrier under 0.15 eV has none, nor has a path with no top between its ends, or an end that is held or that lies over a dip. The isotope ratio is from the harmonic partition functions of the modes above. An error of 0.1 eV is a factor of 18 at 125 °C, and of 6 at 400 °C.", "forward at 125 °C": {"log10_per_second": {"HSE06": -9.0, "HISS": -10.4, "r²SCAN": -8.5, "r²SCAN+rVV10": -8.2, "RPBE": -8.0}, "spread_in_decades": 2.4, "rate_over_that_with_D_for_every_moving_H": 2.6}, "forward at 400 °C": {"log10_per_second": {"HSE06": 0.2, "HISS": -0.6, "r²SCAN": 0.5, "r²SCAN+rVV10": 0.6, "RPBE": 0.8}, "spread_in_decades": 1.4, "rate_over_that_with_D_for_every_moving_H": 1.7}, "reverse at 125 °C": {"log10_per_second": {"HSE06": 4.5, "HISS": 2.7, "r²SCAN": 4.7, "r²SCAN+rVV10": 4.8, "RPBE": 8.3}, "spread_in_decades": 5.6, "rate_over_that_with_D_for_every_moving_H": 1.8}, "reverse at 400 °C": {"log10_per_second": {"HSE06": 8.1, "HISS": 7.1, "r²SCAN": 8.3, "r²SCAN+rVV10": 8.4, "RPBE": 10.4}, "spread_in_decades": 3.3, "rate_over_that_with_D_for_every_moving_H": 1.3}}, "electrons_in_HSE06": {"gap of Si, eV": 1.13, "start": {"iao_charges": {"F232": -0.54, "O233": -0.75, "H234": 0.39, "H235": 0.39, "Si122": 1.55}}, "top": {"iao_charges": {"F232": -0.57, "O233": -0.72, "H234": 0.43, "H235": 0.41, "Si122": 1.5}}, "end": {"iao_charges": {"F232": -0.52, "O233": -0.8, "H234": 0.42, "H235": 0.43, "Si122": 1.48}}}, "ends_in_HSE06": {"start": [{"atom": "F232", "bonds_angstrom": {"Si122": 1.59}}, {"atom": "O233", "bonds_angstrom": {"H234": 0.962, "H235": 0.964}, "bond_angles_degrees": [104.5]}, {"atom": "H234", "bonds_angstrom": {"O233": 0.962}}, {"atom": "H235", "bonds_angstrom": {"O233": 0.964}}, {"atom": "Si122", "bonds_angstrom": {"F232": 1.59, "O228": 1.602, "O189": 1.612, "Si113": 2.316}, "bond_angles_degrees": [102.0, 106.2, 106.4, 112.4, 113.0, 115.4]}], "end": [{"atom": "F232", "bonds_angstrom": {"H235": 0.966}}, {"atom": "O233", "bonds_angstrom": {"H234": 0.961, "Si122": 1.662}, "bond_angles_degrees": [117.8]}, {"atom": "H234", "bonds_angstrom": {"O233": 0.961}}, {"atom": "H235", "bonds_angstrom": {"F232": 0.966}}, {"atom": "Si122", "bonds_angstrom": {"O228": 1.603, "O189": 1.611, "O233": 1.662, "Si113": 2.342}, "bond_angles_degrees": [102.8, 105.7, 106.3, 112.8, 113.9, 114.0]}]}, "near_atoms_in_HSE06_angstrom": {"start": {"H235": [1.15, -1.22, 1.58], "O233": [1.85, -0.59, 1.76], "F232": [0.12, -0.27, -0.58], "H234": [2.46, -1.06, 2.34], "Si122": [1.54, -0.33, -1.29], "O163": [-1.29, 0.59, 1.98], "O202": [-0.53, -2.13, 1.35], "Si130": [-1.62, -1.0, 1.81], "O189": [2.21, -1.73, -0.84], "O175": [-2.73, -1.07, 0.62], "O193": [-1.17, 1.87, -2.18], "O228": [2.33, 0.99, -0.84], "O207": [-3.02, 1.42, -0.41], "Si113": [0.96, -0.29, -3.53], "Si142": [-3.59, -0.09, -0.36], "Si155": [-2.27, 2.58, -1.24], "H129": [1.75, 0.92, 2.63], "O205": [-1.09, -2.77, -2.39], "Si118": [-0.28, 1.72, -3.56], "O128": [2.01, 1.69, 3.18], "Si159": [-1.0, -3.68, 1.24], "O176": [-3.63, -0.61, -1.88], "Si154": [2.99, 2.42, -1.16], "Si117": [-0.18, -2.34, -3.7], "Si157": [3.11, -2.98, -1.32], "O225": [0.58, -1.18, 4.5], "O160": [4.44, 1.07, 2.3], "O178": [3.18, -1.36, 4.17], "Si116": [-4.41, -0.33, -3.32], "Si134": [1.99, -1.24, 5.27], "O165": [5.27, -1.38, 2.53], "Si131": [4.8, -1.57, 4.07]}, "top, those over 0.1 Å from the start": {"H235": [0.0, 0.0, 0.0], "O233": [1.03, 0.18, 0.43], "F232": [-0.46, -0.51, -0.98], "H234": [1.29, 0.98, 0.9], "Si122": [1.67, -0.28, -1.13], "O228": [2.77, 0.91, -1.15], "Si113": [0.95, -0.3, -3.38], "H129": [1.5, 0.95, 3.45], "O205": [-1.15, -2.84, -2.43], "O128": [1.95, 1.68, 3.04], "Si154": [3.15, 2.47, -1.26], "O160": [4.38, 1.0, 2.25]}, "end, those over 0.1 Å from the start": {"H235": [-0.81, -0.27, -1.15], "O233": [0.35, -0.04, -0.3], "F232": [-1.47, -0.49, -1.83], "H234": [0.35, 0.72, 0.28], "Si122": [1.7, -0.3, -1.24], "O202": [-0.61, -2.16, 1.28], "O189": [2.29, -1.73, -0.76], "O193": [-1.07, 2.09, -2.17], "O228": [2.64, 0.95, -0.87], "H129": [1.53, 0.96, 3.44], "O205": [-1.01, -2.95, -2.4], "O128": [1.96, 1.79, 3.2], "O176": [-3.96, -0.65, -1.82], "Si154": [3.11, 2.46, -1.19], "O160": [4.4, 1.04, 2.39]}}, "other_routes_in_r²SCAN": ["Its start relaxed to quite another structure.", "Its top lies 0.23 eV under the given one's, and in it Si142–O233 also breaks.", "Its top lies 0.06 eV over the given one's."], "run_times": ["r²SCAN relaxation in our DFT code (231 atoms): 48 s on 16 vCPUs (AMD EPYC).", "r²SCAN single point with a search for lower states in our DFT code, 5 runs (231 to 234 atoms): 91 to 401 s each on 16 vCPUs (AMD EPYC, Intel Xeon).", "sketches of the reaction's routes from a model of springs: 6 s on 2 vCPUs (AMD EPYC).", "searches for saddles and their ends with a learned potential, and not DFT (234 atoms): 103 s on one shared H100.", "r²SCAN single point in our DFT code, 4 runs (234 atoms): 32 to 123 s each on 16 vCPUs (AMD EPYC, Intel Xeon).", "r²SCAN relaxation of a reaction's end in our DFT code, 11 runs (231 to 234 atoms): 88 to 467 s each on 16 vCPUs (AMD EPYC, AMD EPYC 9755, Intel Xeon, Intel Xeon 6975P-C, Intel Xeon Platinum 8488C).", "r²SCAN elastic band in our DFT code, 4 runs (234 atoms): 1,072 to 1,976 s each on 16 vCPUs (AMD EPYC, Intel Xeon).", "HSE06 relaxation in our DFT code (231 atoms): 241 s on 16 vCPUs (AMD EPYC).", "HSE06 single point with a search for lower states in our DFT code, 2 runs (231 atoms): 30 to 36 s each on one H100.", "HSE06 relaxation of a reaction's end in our DFT code, 3 runs (231 to 234 atoms): 331 to 366 s each on 16 vCPUs (AMD EPYC, Intel Xeon 6975P-C).", "HSE06 elastic band in our DFT code (234 atoms): 1,874 s on 32 vCPUs (AMD EPYC).", "HSE06 single point with a search for lower states in our DFT code, 3 runs (234 atoms): 476 to 1,305 s each on 32 vCPUs (AMD EPYC, Intel Xeon).", "HISS single point with a search for lower states in our DFT code, 3 runs (234 atoms): 560 to 719 s each on 32 vCPUs (AMD EPYC, Intel Xeon).", "HISS single point with a search for lower states in our DFT code, 2 runs (231 atoms): 45 to 59 s each on one H100.", "RPBE single point with a search for lower states in our DFT code, 5 runs (231 to 234 atoms): 56 to 160 s each on 16 vCPUs (AMD EPYC, AMD EPYC 9755, Intel Xeon).", "r²SCAN+rVV10 single point with a search for lower states in our DFT code, 5 runs (231 to 234 atoms): 77 to 164 s each on 16 vCPUs (AMD EPYC, Intel Xeon, Intel Xeon 6975P-C).", "r²SCAN displacements of hydrogen in our DFT code, 3 runs (234 atoms): 152 to 223 s each on 16 vCPUs (AMD EPYC, Intel Xeon 6975P-C)."]}